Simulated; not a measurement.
{"formula": "Sr3MoO6", "space_group": "P2_1/c", "property": "Seebeck coefficient against doping and temperature", "of": {"carriers": "electrons"}, "method": {"name": "Boltzmann equation at a constant relaxation time, on r²SCAN's bands with spin–orbit coupling", "program": "The DFT code and BoltzTraP2 26.3.1", "known_error": "In our only tests with gaps over 1 eV in r²SCAN, on three oxides and TiCoSb, whose gaps reach 2.2 eV, it fell short of all 14 measured coefficients, typically by a third. Our checks add no k-points between the lines that a note describes, so a value can occasionally be off by several times what they show, above all where many bands cross near an edge, as in a supercell."}, "notes": ["Each mass is that of one parabolic band with as many electrons and the same conductivity or Seebeck coefficient.", "The values without an axis are for grains of all orientations side by side. In so low a symmetry the axes are the conductivity's principal ones, which are found anew at each doping and temperature.", "While one sign of carrier conducts, the coefficient depends on how the relaxation time changes with energy, and not on its length. The second set of values has scattering in proportion to the density of states, which in doped crystals missed measurements by more, nearly always falling short, and sometimes had the wrong sign.", "The highest power factor is sought among the dopings of 10¹⁷ to 10²¹ per cm³ that give the coefficient the carriers' own sign, and leave the Fermi level within 0.5 eV of the gap.", "Doping only moves the Fermi level in the static crystal's bands, which is crude at 10²¹ per cm³. Phonon drag and polarons are left out, and whether the crystal can be so doped or so heated isn't calculated.", "The remaining notes are on the crystal's structure and ground state.", "The gap in r²SCAN is typically 20 to 30% too narrow, by our tests."], "values": {"net_doping_per_cm3": [1e+18, 1e+19, 1e+20, 1e+21], "seebeck_coefficient_microvolt_per_K": {"300 K": [-560, -365, -196, -83], "600 K": [-696, -498, -306, -139], "900 K": [-756, -558, -361, -175]}, "seebeck_coefficient_with_scattering_by_density_of_states_microvolt_per_K": {"300 K": [-466, -270, -96, -22], "600 K": [-585, -387, -198, -56], "900 K": [-660, -462, -267, -94]}, "seebeck_coefficient_by_axis_microvolt_per_K": {"best conducting": {"300 K": [-551, -356, -186, -77], "600 K": [-686, -488, -297, -135], "900 K": [-751, -552, -356, -172]}, "second": {"300 K": [-553, -358, -188, -85], "600 K": [-690, -492, -302, -144], "900 K": [-757, -559, -363, -178]}, "third": {"300 K": [-591, -397, -228, -86], "600 K": [-718, -520, -325, -139], "900 K": [-762, -564, -366, -173]}}, "conductivity_over_relaxation_time_1e18_per_ohm_m_s": {"300 K": [0.022, 0.22, 2.1, 17], "600 K": [0.017, 0.17, 1.7, 14], "900 K": [0.013, 0.13, 1.3, 11]}, "conductivity_over_relaxation_time_by_axis_1e18_per_ohm_m_s": {"best conducting": {"300 K": [0.029, 0.28, 2.6, 19], "600 K": [0.02, 0.2, 2.0, 15], "900 K": [0.015, 0.15, 1.4, 12]}, "second": {"300 K": [0.025, 0.25, 2.3, 17], "600 K": [0.018, 0.18, 1.7, 15], "900 K": [0.013, 0.13, 1.3, 11]}, "third": {"300 K": [0.014, 0.14, 1.4, 15], "600 K": [0.014, 0.14, 1.4, 12], "900 K": [0.011, 0.11, 1.1, 9.3]}}, "fermi_level_above_the_conduction_band_bottom_eV": {"300 K": [-0.09, -0.03, 0.04, 0.16], "600 K": [-0.27, -0.15, -0.03, 0.12], "900 K": [-0.48, -0.3, -0.12, 0.08]}, "conductivity_mass_in_electron_masses": {"300 K": [1.3, 1.3, 1.3, 1.7], "600 K": [1.6, 1.6, 1.7, 2.0], "900 K": [2.2, 2.2, 2.2, 2.6]}, "seebeck_mass_in_electron_masses": {"300 K": [1.7, 1.7, 2.0, 2.9], "600 K": [2.4, 2.4, 2.5, 2.7], "900 K": [2.5, 2.5, 2.6, 2.6]}, "highest_power_factor_over_relaxation_time_1e10_W_per_m_K2_s": {"300 K": 12, "600 K": 27, "900 K": 33}, "doping_at_that_power_factor_per_cm3": {"300 K": 6e+20, "600 K": 8e+20, "900 K": 9e+20}, "seebeck_coefficient_at_that_power_factor_microvolt_per_K": {"300 K": -105, "600 K": -157, "900 K": -180}, "gap_of_these_bands_eV": 2.69}, "structure": {"cell": {"a": 5.809, "b": 6.07, "c": 10.154, "beta": 124.84}, "sites": [["Sr", "2a", 0, 0, 0], ["Sr", "4e", 0.2598, 0.0532, 0.7453], ["Mo", "2d", 0.5, 0, 0.5], ["O", "4e", 0.1805, 0.0465, 0.2828], ["O", "4e", 0.2752, 0.6727, 0.0449], ["O", "4e", 0.3989, 0.2369, 0.0646]], "relaxed_in": "r²SCAN", "starting_structure": "a calculated one from the Alexandria database"}, "ground_state": {"method": "r²SCAN", "program": "dft", "energy_above_hull_meV_per_atom": 13, "magnetic_order": "none"}, "notes_on_the_results": {"notes": ["The bands have a gap of 2.69 eV, against a gap of 2.70 eV without spin–orbit coupling.", "Within 0.3 eV of their bottom, the conduction bands have minima at Γ (one valley), at the zone-boundary point k = (0.5, 0.5, −0.5) (one valley, 0.06 eV higher), at the zone-boundary point k = (0.5, 0.5, −0.5) (one valley, 0.09 eV higher) and at Γ (one valley, 0.22 eV higher). Here k is in the reciprocal axes of the conventional cell. Valleys with a barrier of under 15 meV between them count as one. Where two bands cross, the interpolation can make the crossing look like a valley.", "The sums count the calculated bands' states within 1.2 eV of the band edges, with BoltzTraP2's limit on the Fermi function's argument (fd._FD_XMAX) set to 60. For the second set, our script finds the mean squared velocity at each energy in bins of 0.005 meV, on up to eight randomly shifted k-meshes.", "BoltzTraP2 interpolated the bands from 1,131 k-points that symmetry leaves distinct, and misses further points near the edges by about 1 meV. The crystal's lattice planes lie up to 8.3 Å apart, so each k-point near a band edge was put on a line of 16 across the zone, at right angles to those planes. As a check, the sums were repeated with lines of half as many, and with a Fourier series that is smoother from one line to the next, each time with other random shifts. That changes the given tables of Seebeck coefficients and conductivities by 1% or less, with a coefficient's size taken as at least 86 μV/K and at most 500.", "The remaining notes are on the crystal's structure and ground state.", "The crystal lies 13 meV per atom above another structure of this formula, one built by analogy with a form of Sr₃WO₆, in space group P1."]}, "run_times": {"this_property": ["r²SCAN+SOC single point with band energies, 6 runs (20 atoms, 36 k-points): from 33 s (bands at 45 k-points) to 5.1 min (bands at 237 k-points) on 16 vCPUs, summing to 19 min.", "BoltzTraP2, band interpolation and Boltzmann transport, 3 runs (20 atoms, 23 bands): from 20 s (575 irreducible k-points) to 28 s (1,131 irreducible k-points) on 4 vCPUs, summing to 73 s.", "BoltzTraP2, band interpolation and search for valleys (20 atoms, 23 bands, 186 irreducible k-points): 3 s on 4 vCPUs (Intel Xeon).", "Together these used 5.2 vCPU-hours."]}}